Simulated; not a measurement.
{"material": "VZn₃ on AlN(0001)", "family": "contacts to nitride semiconductors", "design": {"semiconductor": "AlN", "face": "(0001)", "contact": "VZn3"}, "name": "VZn₃ on AlN(0001)", "semiconductor": "AlN", "semiconductor_face": "(0001)", "contact": "VZn3", "contact_structure": "relaxed from COD 1527225", "contact_space_group": "Pm-3m", "spin": "none, so any magnetic order is left out", "terminating_element": null, "segregated_element": null, "method": "Periodic cells of alternating semiconductor and contact, each with two interfaces and its own orientation of the contact, which takes the strain. The learned potential PET-MAD chose each cell's endings and arrangement. Our DFT code then relaxed all but the semiconductor's middle in r²SCAN (PAW, 480 eV). A barrier joins r²SCAN's Fermi level to the bulk's HSE06 band edges through the electrostatic potential in that middle, with spin–orbit coupling in the valence edge. It is the named face's, and the interface energy is the mean of that face's and the opposite one's. The interface energy is against the bulk semiconductor and the strained contact, whose strain energy is the learned potential's, at the chemical potentials given, which are in the middle of any range that is left free, and against the pure element for any added atoms. That with no reservoir has each cell at the potentials that favour it least, of those that the two crystals allow. A relaxation has settled once its forces are under 0.12 eV/Å and the next step promises under 0.03 eV, or once they are under 0.35 eV/Å and two steps have gained under 0.03 eV.", "check_against_measurements": {"summary": "This method failed its comparison with measurements on such contacts. Against published electron barriers of 13 contacts on GaN and AlN, it was 1.16 eV off (root mean square), though studies of n-type and p-type layers differ by more than that among themselves. Within one study, the difference between two contacts was 1.00 eV off, which is worse than the 0.42 eV of predicting none. AlGaN₂, BN, most compounds and interface energies are unchecked. That comparison came before the search was made to favour stoichiometric faces, and a rerun of most of its cases was still worse than predicting none. The calculated gaps of GaN and AlN are 3.15 and 5.61 eV, against a measured 3.43 (Liu et al., MRS Proceedings) and 6.02 (Physical Review B 82, 075208, 2010). So these values are this method's, and aren't known to be a real contact's.", "properties": {}}, "notes": ["with one cell, the barrier is that of the arrangement found, and another search could give a different one", "on this polar face the barrier is rough, as the potential's slope in the semiconductor's middle is followed in a straight line to the face", "every interface is clean and at 0 K; the search lets the outer 3 to 4 Å of each crystal mix, which for a reactive metal can take up most or all of the contact, as that may be only 11 Å thick", "the search is short and can miss the lowest arrangement, and the barriers have no image lowering or band bending", "the k-mesh is shifted to leave out the zone's centre, so states at a band's very edge aren't sampled; a negative barrier means that the Fermi level lies in the band, and its size is rough", "VASP supplied the band edges' small steps from the k-mesh to the true extrema, and the spin–orbit shift", "in choosing the cells, any more or less N than a stoichiometric face has was priced at whichever end of the semiconductor's range of chemical potentials favours it least", "the search could add or remove outer atoms, so the element that meets the contact needn't be the one that usually ends this face"], "electron_barrier_eV": 2.6, "hole_barrier_eV": 3.01, "hse06_band_gap_eV": 5.61, "interface_energy_J_per_m2": 1.56, "interface_energy_with_no_reservoir_J_per_m2": 1.62, "values_are": "means over the cells", "cells_without_a_result": 0, "barrier_standard_error_eV": 0.27, "barrier_standard_error_is": "from the 0.27 eV by which such a contact's cells usually scatter", "chemical_potentials_against_the_elements_eV": {"Al": -1.63, "N": -1.63, "V": -0.17, "Zn": -0.06}, "cells": [{"contact_face": "(111)", "contact_strains_percent": [0.6, 0.6], "area_angstrom2": 25.1, "formula": "Al27N27V6Zn21", "electron_barrier_eV": 2.6, "hole_barrier_eV": 3.01, "interface_energy_J_per_m2": 1.56, "rough_electron_barrier_at_the_opposite_face_eV": 3.25, "k_mesh": [6, 6, 1], "largest_force_eV_per_angstrom": 0.014, "relaxation_settled": true, "thickest_mixed_layer_angstrom": 0.0, "contact_atoms": 27, "contact_atoms_over_3.6_angstrom_from_the_semiconductors": 20, "structure_from_the_learned_potential": {"lattice_angstrom": [[0.0, 5.38, 0.0], [-4.659, -2.69, 0.0], [0.001, -1.79, 37.82]], "species": ["Zn", "Zn", "Zn", "V", "Zn", "Zn", "Zn", "N", "N", "N", "Al", "Al", "Al", "N", "N", "N", "Al", "Al", "Al", "N", "N", "N", "Al", "Al", "Al", "N", "N", "N", "Al", "Al", "Al", "N", "N", "N", "Al", "Al", "Al", "N", "N", "N", "Al", "Al", "Al", "N", "N", "N", "Al", "Al", "Al", "N", "N", "N", "Al", "Al", "Al", "N", "N", "N", "Al", "Al", "Al", "V", "Zn", "Zn", "Zn", "Zn", "Zn", "Zn", "V", "V", "Zn", "Zn", "Zn", "V", "Zn", "Zn", "Zn", "V", "Zn", "Zn", "Zn"], "cartesian_positions_angstrom": [[-3.086, -0.959, -14.294], [-0.834, 0.451, -14.295], [-0.741, 3.173, -14.296], [-3.107, 1.784, -14.26], [-3.128, 0.277, -12.169], [-4.404, 2.557, -12.169], [-1.794, 2.524, -12.168], [-4.656, 2.687, -10.247], [-3.109, -0.001, -10.246], [-1.554, 2.684, -10.247], [-1.554, 4.48, -9.68], [-4.659, -0.9, -9.673], [-3.106, 1.79, -9.627], [-1.553, 4.482, -7.782], [-4.659, -0.898, -7.778], [-3.106, 1.792, -7.755], [-1.549, 2.691, -7.169], [-3.106, -0.006, -7.169], [-0.004, 0.001, -7.169], [-3.105, -0.004, -5.276], [-0.002, -0.0, -5.275], [-1.552, 2.69, -5.275], [-0.0, 1.792, -4.677], [-1.553, 4.482, -4.676], [-3.106, 1.792, -4.68], [0.0, 1.793, -2.781], [-1.553, 4.483, -2.781], [-3.106, 1.793, -2.781], [-3.106, 0.0, -2.193], [0.0, 0.0, -2.193], [-1.553, 2.69, -2.193], [-3.106, 0.0, -0.294], [0.0, 0.0, -0.294], [-1.553, 2.69, -0.294], [0.0, 1.793, 0.294], [-1.553, 4.483, 0.294], [-3.106, 1.793, 0.294], [0.0, 1.793, 2.193], [-1.553, 4.483, 2.193], [-3.106, 1.793, 2.193], [-3.106, 0.0, 2.781], [0.0, 0.0, 2.781], [-1.553, 2.69, 2.781], [-3.106, 0.0, 4.694], [0.0, 0.0, 4.686], [-1.553, 2.69, 4.692], [-0.001, 1.79, 5.262], [-1.55, 4.484, 5.262], [-3.109, 1.796, 5.262], [-0.001, 1.786, 7.178], [-3.112, 1.801, 7.178], [-1.544, 4.487, 7.178], [-3.106, 0.002, 7.728], [-1.553, 2.691, 7.736], [-4.659, -2.688, 7.756], [-3.107, 0.002, 9.627], [-1.554, 2.692, 9.649], [-0.001, 5.381, 9.729], [-4.651, -0.882, 10.25], [-1.571, -0.893, 10.252], [-3.1, 1.78, 10.251], [-4.653, 2.684, 12.554], [-0.012, 2.68, 12.659], [-2.316, 1.358, 12.66], [-2.307, 4.013, 12.662], [-3.87, -1.365, 14.803], [-1.536, 0.003, 14.805], [-3.889, 1.338, 14.804], [-1.545, 2.681, 14.893], [-3.1, -0.008, 16.99], [-0.767, 4.035, 17.009], [-0.765, 1.33, 17.01], [-3.107, 2.683, 17.01], [-4.654, 2.682, 19.185], [-2.33, 1.333, 19.171], [-2.328, 4.034, 19.171], [-4.647, -0.006, 19.172], [-1.55, 2.684, 21.315], [-3.882, -1.354, 21.359], [-3.882, 1.342, 21.36], [-1.546, -0.004, 21.36]]}, "structure_relaxed_in_r2scan": {"lattice_angstrom": [[0.0, 5.38, 0.0], [-4.659, -2.69, 0.0], [0.012, -1.78, 37.797]], "species": ["Zn", "Zn", "Zn", "V", "Zn", "Zn", "Zn", "N", "N", "N", "Al", "Al", "Al", "N", "N", "N", "Al", "Al", "Al", "N", "N", "N", "Al", "Al", "Al", "N", "N", "N", "Al", "Al", "Al", "N", "N", "N", "Al", "Al", "Al", "N", "N", "N", "Al", "Al", "Al", "N", "N", "N", "Al", "Al", "Al", "N", "N", "N", "Al", "Al", "Al", "N", "N", "N", "Al", "Al", "Al", "V", "Zn", "Zn", "Zn", "Zn", "Zn", "Zn", "V", "V", "Zn", "Zn", "Zn", "V", "Zn", "Zn", "Zn", "V", "Zn", "Zn", "Zn"], "cartesian_positions_angstrom": [[-3.09, -0.967, -14.258], [-0.844, 0.463, -14.259], [-0.73, 3.182, -14.261], [-3.107, 1.791, -14.26], [-3.16, 0.294, -12.158], [-4.378, 2.59, -12.159], [-1.78, 2.494, -12.158], [-4.656, 2.694, -10.227], [-3.11, 0.001, -10.227], [-1.551, 2.686, -10.227], [-1.553, 4.483, -9.685], [-4.659, -0.896, -9.668], [-3.106, 1.793, -9.631], [-1.553, 4.483, -7.768], [-4.659, -0.896, -7.758], [-3.106, 1.793, -7.742], [-1.549, 2.693, -7.172], [-3.104, -0.005, -7.172], [-0.005, 0.002, -7.172], [-3.105, -0.001, -5.268], [-0.002, -0.0, -5.268], [-1.552, 2.691, -5.268], [0.0, 1.793, -4.683], [-1.553, 4.483, -4.682], [-3.106, 1.793, -4.686], [0.0, 1.793, -2.781], [-1.553, 4.483, -2.781], [-3.106, 1.793, -2.781], [-3.106, 0.0, -2.193], [0.0, 0.0, -2.193], [-1.553, 2.69, -2.193], [-3.106, 0.0, -0.294], [0.0, 0.0, -0.294], [-1.553, 2.69, -0.294], [0.0, 1.793, 0.294], [-1.553, 4.483, 0.294], [-3.106, 1.793, 0.294], [0.0, 1.793, 2.193], [-1.553, 4.483, 2.193], [-3.106, 1.793, 2.193], [-3.106, 0.0, 2.781], [0.0, 0.0, 2.781], [-1.553, 2.69, 2.781], [-3.106, -0.001, 4.688], [-0.0, -0.001, 4.679], [-1.553, 2.689, 4.685], [-0.001, 1.788, 5.269], [-1.549, 4.483, 5.269], [-3.109, 1.795, 5.269], [-0.002, 1.782, 7.172], [-3.113, 1.798, 7.172], [-1.544, 4.484, 7.172], [-3.106, -0.002, 7.743], [-1.553, 2.688, 7.755], [-4.659, -2.692, 7.776], [-3.106, -0.003, 9.622], [-1.554, 2.687, 9.647], [-0.0, 5.377, 9.728], [-4.65, -0.88, 10.271], [-1.574, -0.901, 10.272], [-3.094, 1.772, 10.272], [-4.659, 2.684, 12.561], [-0.014, 2.681, 12.666], [-2.326, 1.354, 12.667], [-2.317, 4.019, 12.667], [-3.88, -1.351, 14.8], [-1.55, -0.003, 14.8], [-3.881, 1.34, 14.801], [-1.55, 2.685, 14.878], [-3.102, -0.004, 16.985], [-0.769, 4.038, 17.003], [-0.767, 1.332, 17.003], [-3.11, 2.685, 17.004], [-4.653, 2.69, 19.182], [-2.327, 1.343, 19.171], [-2.326, 4.041, 19.171], [-4.649, -0.0, 19.17], [-1.545, 2.697, 21.325], [-3.874, -1.345, 21.357], [-3.878, 1.354, 21.357], [-1.54, 0.008, 21.356]]}}], "notes_on_the_results": {"notes": ["the search could add or remove atoms at the chemical potentials given, as if from a reservoir, and the interface energy includes what that gained; had the two crystals been their only source, with pure elements left over, the same cells would give 1.62 J/m², or less if those elements reacted in turn"]}, "run_times": ["structure search with the learned potential PET-MAD, 2 runs (81 to 131 atoms): 519 to 939 s each on 16 vCPUs (AMD EPYC).", "r²SCAN relaxation in our DFT code (81 atoms): 203 s on 16 vCPUs (Intel Xeon).", "r²SCAN single point in our DFT code (81 atoms): 428 s on 16 vCPUs (Intel Xeon)."]}